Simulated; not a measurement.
{"material": "amorphous Ge₂₁Sn₁₅Se₆₄", "nominal_atomic_percent": {"Ge": 21.0, "Se": 64.0, "Sn": 15.0}, "how_its_cells_were_made": "A learned potential (a NEP) cooled 6 melts of about 100 atoms (starting temperature 1200 K) at 0.7 K/ps, under 0.3 GPa, and another, PET-MAD, annealed them. VASP, in r²SCAN+rVV10 without spin, then relaxed each glass's atoms and volume at 0 K. The melts were cooled under a load, which was chosen to bring six trial glasses near their measured densities. So fast a quench leaves more disorder than a real glass has, and the composition may really crystallise or unmix.", "cell": "Number 5 of 6. One cell's values scatter about the glass's.", "atoms_in_the_cell": {"Ge": 21, "Se": 64, "Sn": 15}, "structure": {"method": "A learned potential's quench, last relaxed in r²SCAN+rVV10 by our DFT code.", "cubic_cell_side_angstrom": 14.404, "positions_angstrom": {"Ge": [[3.01, 6.94, 13.42], [3.91, 12.18, 12.9], [6.27, 9.1, 6.02], [9.7, 8.89, 7.57], [9.9, 11.25, 1.04], [9.48, 7.97, 0.85], [11.04, 3.07, 2.01], [6.07, 6.63, 1.15], [3.94, 7.37, 7.01], [8.78, 6.92, 9.93], [6.18, 0.69, 13.04], [1.06, 11.28, 3.73], [11.93, 6.07, 11.42], [9.92, 13.56, 8.28], [7.52, 3.74, 3.05], [1.31, 7.69, 4.71], [6.36, 12.78, 6.39], [0.61, 8.03, 11.16], [1.4, 0.54, 2.62], [2.5, 4.3, 6.17], [0.89, 11.68, 10.9]], "Se": [[1.99, 9.69, 10.18], [3.99, 5.13, 7.81], [0.9, 8.02, 13.48], [5.32, 0.91, 10.92], [12.31, 6.21, 5.15], [5.41, 8.77, 8.23], [9.77, 6.64, 12.07], [8.53, 1.02, 8.75], [4.87, 13.14, 8.16], [9.57, 4.87, 2.56], [4.78, 13.78, 0.1], [13.64, 11.4, 2.24], [7.39, 8.21, 2.31], [5.07, 7.38, 4.92], [14.34, 0.84, 4.48], [10.14, 6.56, 7.98], [12.7, 8.27, 10.72], [2.69, 12.98, 3.15], [10.71, 1.0, 3.14], [3.99, 7.76, 1.01], [5.7, 11.03, 12.03], [8.32, 14.14, 12.78], [2.41, 9.36, 3.4], [11.53, 0.32, 11.18], [13.49, 7.89, 3.98], [2.39, 4.68, 13.95], [7.1, 5.3, 9.7], [2.77, 10.84, 0.06], [0.43, 0.28, 0.4], [1.2, 5.95, 10.15], [10.64, 12.68, 10.39], [10.7, 9.57, 2.41], [2.55, 13.33, 11.35], [2.12, 5.52, 4.12], [7.33, 6.12, 13.69], [7.11, 1.63, 1.8], [10.74, 2.35, 14.2], [5.55, 11.09, 4.95], [0.58, 2.11, 11.35], [12.86, 5.29, 13.42], [11.76, 10.0, 7.53], [13.28, 3.77, 2.26], [4.35, 7.24, 11.55], [3.42, 2.25, 5.5], [5.48, 4.81, 2.55], [0.33, 3.9, 7.09], [1.66, 8.13, 7.01], [8.92, 9.98, 13.66], [13.6, 11.38, 12.55], [6.21, 2.76, 14.21], [8.58, 8.87, 5.49], [11.98, 4.44, 9.75], [8.14, 12.57, 2.0], [7.56, 3.6, 5.4], [8.48, 9.29, 9.58], [6.3, 0.22, 4.96], [2.91, 2.22, 2.13], [11.31, 12.89, 0.15], [11.19, 3.34, 6.22], [14.01, 12.67, 9.13], [1.01, 0.09, 8.63], [11.78, 14.05, 6.92], [8.59, 12.01, 7.02], [0.24, 11.56, 5.91]], "Sn": [[0.53, 4.46, 12.16], [6.76, 13.12, 10.08], [5.67, 4.94, 11.94], [9.48, 0.25, 0.82], [13.29, 3.67, 4.87], [5.75, 2.04, 6.89], [13.15, 6.43, 8.08], [9.42, 1.36, 5.61], [2.89, 1.59, 13.93], [11.85, 11.7, 5.42], [13.25, 1.81, 9.23], [1.95, 13.98, 6.04], [0.54, 12.09, 0.18], [9.31, 1.97, 11.19], [6.53, 10.56, 0.46]]}}, "density": {"method": "The volume that VASP's r²SCAN+rVV10 gave after the learned potential's quench.", "known_error": "It was about 4% under the measured density in 32 chalcogenide glasses and films.", "g_per_cm3": 4.65}, "thermal_conductivity": {"method": "Calculated by the harmonic theory of Allen and Feldman, in r²SCAN+rVV10 without spin, by our plane-wave PAW DFT code. That relaxed the cell's atoms again at its volume, to 0.003 eV/Å, and found its force constants by perturbation theory, at 300 eV and Γ. They were interpolated to 4×4×4 wavevectors, with the long-ranged forces of the Born charges. A mode's diffusivity sums its couplings to the others by the heat flux, and we gave that sum's delta function a Gaussian's standard deviation of 0.38 meV, which is four spacings of the lower half of the modes. The modes have Bose–Einstein statistics, and the structure is frozen at every temperature. Anharmonicity, the long free paths of sound waves, any electrons' heat and a film's interfaces are left out.", "known_error": "It usually reads low, and it failed its check on changes. For about 35 chalcogenide glasses and films at room temperature, it gave a median of about 0.75 of the measured value, and 0.6 to 1.15 for eight in ten. Most bulk selenides read about 0.7, as did Ge₂Sb₂Te₅, the best-measured film, while one laboratory's films and two Te-rich glasses mostly read high. It followed the changes among bulk Ge–Ga–Se glasses, but among like tellurides it did worse than assuming none. Other temperatures are unchecked, and many such glasses soften or crystallise below 600 K.", "at_300_k_w_per_m_k": 0.159, "along_x_y_and_z_at_300_k_w_per_m_k": [0.164, 0.164, 0.148], "by_temperature_w_per_m_k": {"100 K": 0.142, "150 K": 0.152, "200 K": 0.155, "250 K": 0.158, "300 K": 0.159, "400 K": 0.16, "500 K": 0.16, "600 K": 0.161}}, "dielectric_response": {"method": "Perturbation theory in r²SCAN+rVV10 by our DFT code, on one shifted k-point, with the ions' part from the harmonic modes at Γ. One soft mode can dominate that part in a cell.", "known_error": "These weren't checked against measurements, and defect levels in a quenched cell's gap can inflate them. In 99 chalcogenide cells the electronic constant was a median 6% above that of a method in VASP, and the static one 9%. In this cell, the program warned that the k-points may be too few for this response.", "electronic_dielectric_constant": 7.88, "static_dielectric_constant": 17.4, "mean_born_charges_e": {"Ge": 2.51, "Se": -1.53, "Sn": 3.03}}, "run_times": ["r²SCAN+rVV10 relaxation, perturbation theory with a field and Allen–Feldman sums in our DFT code (100 atoms): 1,212 s on 16 vCPUs (AMD EPYC)."]}